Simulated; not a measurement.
{"formula": "K2S", "space_group": "Fm-3m", "property": "the band gap in LAK, TASK, mTASK or HLE17, semilocal stand-ins for a hybrid", "method": {"name": "a meta-GGA made for gaps, starting from the crystal as relaxed in r²SCAN+rVV10", "program": "VASP 6.6.1", "settings": {"functional": "LAK"}, "run_in": "LAK", "in_general": "Each meta-GGA is self-consistent on the ground state's structure and magnetic order, without spin–orbit coupling. In our tests against measured gaps, mean errors for s–p semiconductors and wide-gap insulators were: TASK +0.1 and −0.5 eV, mTASK +0.4 and +0.5, LAK −0.2 and −2.4, HLE17 −0.3 and −1.7, and r²SCAN −0.6 and −2.5. All were low for oxides with empty d shells, and TASK averaged −0.7 in oxides and fluorides. VASP gives the levels, and our own scripts find the band edges. Any check in GPAW calls Libxc through a wrapper of our own for LAK and HLE17, and makes some of its PAW files afresh."}, "structure": {"cell": {"a": 7.358}, "sites": [["K", "8c", 0.25, 0.25, 0.25], ["S", "4a", 0, 0, 0]], "relaxed_in": "r²SCAN+rVV10", "starting_structure": "a measured one from the Crystallography Open Database"}, "values": {"band_gap_in_LAK_in_eV": 2.76, "excess_of_the_least_direct_gap_over_the_band_gap_in_LAK_in_eV": 0.21}, "notes_on_the_results": {"notes": ["Band gap in LAK, by VASP, on the structure that r²SCAN+rVV10 gave: 2.76 eV, indirect, from X to Γ. The least direct gap is 2.97 eV, at Γ.", "Band gap in r²SCAN+rVV10 itself, by our DFT code in the ground state: 2.69 eV, indirect, from X to Γ."]}, "run_times": {"this_calculation": ["VASP, LAK ground state and band-edge search (3 atoms, 5×5×5 k-mesh): 34 s on 16 vCPUs (Intel Xeon)."]}}